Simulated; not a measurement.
{"formula": "KCu5V3O13", "space_group": "P-1", "property": "relaxed structure and formation energy", "method": {"name": "r²SCAN", "program": "dft", "known_error": "On oxides and halides in our tests, it missed measured formation enthalpies by 0.07 eV per atom and volumes by 1% on average. Its competing phases and elements may have used any of our builds. Put on one zero, their energies agreed within 0.13 meV per atom in nine of ten, but about one magnetic run in fifty ended in another state."}, "notes": ["A learned potential took the relaxation's first steps, and DFT finished it. No distortion of lower symmetry was looked for, except any that an order of spins or orbitals brings, so the crystal may be unstable against one.", "The hull is built from a list of measured and predicted phases of these elements, in the same method. Most of those were relaxed by a learned potential and then loosely by DFT, which in a few left the potential's cell as it was.", "In our tests the cohesive energies of 22 transition metals missed by 0.4 eV per atom on average, and a compound carries its elements' errors in proportion.", "A label such as Cu1 counts that element's sites, in the structure's order.", "The formation energy is relative to bcc K, fcc Cu, bcc V and O₂ molecules.", "Our list of phases has no other structure of this formula, so none was compared.", "Its gap is called direct or indirect in the zone of the magnetic cell, which is twice as large as the crystal's primitive cell and folds its bands.", "r²SCAN can choose the wrong magnetic order, or give one to a crystal that really has none."], "caution": "Some of these results are doubtful; see the notes after them.", "values": {"formation_energy_eV_per_atom": -1.723, "energy_above_hull_meV_per_atom": 12, "cohesive_energy_eV_per_atom": 4.96, "band_gap_eV": 0.94, "gap_is_direct": true, "least_direct_gap_eV": 0.94, "density_g_per_cm3": 4.53, "volume_Å3_per_atom": 11.95, "magnetic_order": "antiferromagnetic", "kind_of_order_is_decided_in_this_method": true, "net_moment_μB_per_formula_unit": 0.0, "dimensions_of_bonding": 3, "is_polar": false, "nearest_neighbours_Å": {"V–O": 1.66, "Cu–O": 1.87, "K–O": 2.75}, "neighbours": {"K": "10 O at 2.75 to 3.23 Å [1 more O at 3.68 Å]", "Cu1 and Cu5": "6 O (5 at 1.93 to 2.22 and 1 at 2.57 to 2.66 Å) [CuO₆ octahedron, uneven bonds, angles 72 to 105°]", "Cu2": "5 O at 1.87 to 2.15 Å [distorted CuO₅ trigonal bipyramid]", "Cu3": "6 O at 1.93 to 2.52 Å [CuO₆ octahedron, uneven bonds, angles 79 to 105°]", "Cu4": "5 O at 1.92 to 2.22 Å", "V1": "4 O (3 at 1.66 to 1.71 and 1 at 1.91 Å) [VO₄ tetrahedron, uneven bonds]", "V2 and V3": "4 O at 1.66 to 1.81 Å [VO₄ tetrahedron, angles 105 to 114°]", "O1": "1 V at 1.71 Å, 1 Cu at 1.95 Å (V–O–Cu 136°) and 2 K at 2.82 and 2.97 Å", "O2": "1 V at 1.72 Å and 3 Cu (1 at 1.98, 1 at 2.22 and 1 at 2.52 Å)", "O3 and O12": "1 V at 1.71 to 1.74 Å, 2 Cu at 1.96 to 2.15 Å and 1 K at 2.81 to 2.89 Å", "O4": "4 Cu (1 at 1.91, 1 at 1.93 and 2 at 1.94 Å)", "O5": "1 V at 1.66 Å, 1 Cu at 1.87 Å (V–O–Cu 175°) and 1 K at 3.08 Å", "O6 and O13": "1 V at 1.81 to 1.91 Å and 3 Cu at 1.95 to 2.11 Å", "O7": "1 V at 1.68 Å, 1 Cu at 1.93 Å (V–O–Cu 134°) and 3 K (1 at 2.78, 1 at 3.13 and 1 at 3.23 Å)", "O8": "1 V at 1.67 Å and 2 Cu at 2.19 and 2.22 Å", "O9": "1 V at 1.74 Å and 2 Cu at 1.96 and 1.97 Å", "O10": "1 V at 1.72 Å and 3 Cu (1 at 1.92, 1 at 2.57 and 1 at 2.66 Å)", "O11": "1 V at 1.66 Å, 1 Cu at 2.25 Å (V–O–Cu 127°) and 2 K at 2.75 and 2.79 Å"}, "shortest_distances_of_other_pairs_Å": {"Cu–Cu": 2.87, "Cu–V": 2.94, "K–Cu": 3.27, "K–V": 3.52, "V–V": 3.58, "K–K": 3.69}, "lowest_mixture_of_other_formulas": [{"formula": "CuO", "space_group": "C2/c", "share_of_atoms": 0.333, "formation_energy_eV_per_atom": -0.771, "structure_is_from": "the Materials Project"}, {"formula": "Cu2V2O7", "space_group": "C2/c", "share_of_atoms": 0.333, "formation_energy_eV_per_atom": -1.888, "structure_is_from": "the Materials Project"}, {"formula": "K3V5O14", "space_group": "P31m", "share_of_atoms": 0.333, "formation_energy_eV_per_atom": -2.544, "structure_is_from": "the Materials Project"}], "energy_above_that_mixture_meV_per_atom": 12}, "measured": ["Measured at an unlisted temperature: a = 6.086 Å, b = 8.261 Å, c = 10.694 Å, α = 97.82°, β = 92.32° and γ = 90.48° (Zeitschrift für Naturforschung B 49, 1137, 1994; COD 2002651). The relaxed volume is 1.2% smaller. In the measured cell, the relaxed fractional coordinates put every atom within 0.08 Å of its measured place.", "Measured: volume 12.09 Å³/atom (diffraction)."], "structure": {"cell": {"a": 6.052, "b": 8.212, "c": 10.689, "alpha": 97.85, "beta": 92.78, "gamma": 90.4}, "sites": [["K", "2i", 0.246, 0.0199, 0.4006], ["Cu", "2i", 0.0038, 0.6019, 0.7722], ["Cu", "2i", 0.221, 0.1089, 0.1027], ["Cu", "2i", 0.258, 0.307, 0.6449], ["Cu", "2i", 0.2773, 0.3549, 0.9395], ["Cu", "2i", 0.489, 0.3943, 0.2335], ["V", "2i", 0.2414, 0.6253, 0.4941], ["V", "2i", 0.2544, 0.6834, 0.1193], ["V", "2i", 0.26, 0.9715, 0.7874], ["O", "2i", 0.0048, 0.7299, 0.4681], ["O", "2i", 0.019, 0.6256, 0.1874], ["O", "2i", 0.0254, 0.8453, 0.7787], ["O", "2i", 0.2351, 0.3431, 0.1166], ["O", "2i", 0.2323, 0.8848, 0.1174], ["O", "2i", 0.2478, 0.5499, 0.656], ["O", "2i", 0.2522, 0.0769, 0.663], ["O", "2i", 0.2552, 0.464, 0.3812], ["O", "2i", 0.2796, 0.1148, 0.9238], ["O", "2i", 0.2691, 0.5913, 0.9658], ["O", "2i", 0.4555, 0.7484, 0.4805], ["O", "2i", 0.4836, 0.8453, 0.7767], ["O", "2i", 0.4914, 0.3647, 0.798]], "relaxed_in": "r²SCAN", "before_relaxation": {"source": "a measured one from the Crystallography Open Database", "space_group": "P-1", "cell": {"a": 6.086, "b": 8.261, "c": 10.694, "alpha": 97.82, "beta": 92.32, "gamma": 90.48}, "sites": [["K", "2i", 0.2459, 0.0176, 0.4011], ["Cu", "2i", 0.0022, 0.6041, 0.7727], ["Cu", "2i", 0.2302, 0.1101, 0.1051], ["Cu", "2i", 0.2565, 0.3094, 0.6459], ["Cu", "2i", 0.2729, 0.356, 0.941], ["Cu", "2i", 0.4953, 0.3944, 0.2312], ["V", "2i", 0.2415, 0.6266, 0.4952], ["V", "2i", 0.2553, 0.6836, 0.1201], ["V", "2i", 0.2573, 0.9724, 0.7868], ["O", "2i", 0.008, 0.73, 0.468], ["O", "2i", 0.019, 0.627, 0.187], ["O", "2i", 0.026, 0.848, 0.778], ["O", "2i", 0.241, 0.344, 0.119], ["O", "2i", 0.241, 0.882, 0.12], ["O", "2i", 0.247, 0.551, 0.657], ["O", "2i", 0.252, 0.077, 0.663], ["O", "2i", 0.256, 0.466, 0.385], ["O", "2i", 0.268, 0.113, 0.923], ["O", "2i", 0.268, 0.597, 0.967], ["O", "2i", 0.455, 0.749, 0.482], ["O", "2i", 0.479, 0.848, 0.776], ["O", "2i", 0.491, 0.365, 0.799]]}}, "notes_on_the_results": {"notes": ["Through its 5 to 6 O, each Cu shares edges with 3 to 5 Cu, and corners with 0 to 2 Cu (Cu–O–Cu 117 to 134°) and 4 to 6 V. Through their 4 O, V1 and V3 each share corners with 7 Cu. Through its 4 O, V2 shares corners with 10 Cu. That count leaves out K.", "The relaxed crystal is itself among the listed phases, one from the Materials Project, and the Materials Project or the COD lists a sample in its space group.", "Without a U, the gap in r²SCAN of a compound with moments on an open d shell can be several times too narrow."]}, "run_times": {"relaxation_and_ground_state": ["The learned potential PET-OMat, first guess at the structure, which DFT may not use (44 atoms): 11 s on 4 vCPUs (Intel Xeon).", "r²SCAN single point, 71 runs: from 11 s (44 atoms, 40 k-points, light settings) to 2.8 min (88 atoms, 24 k-points, spin-polarised, light settings) on 16 vCPUs, summing to 60 min.", "r²SCAN relaxation, 4 runs (spin-polarised): from 51 s (44 atoms, 40 k-points, 7 steps) to 2.8 min (88 atoms, 3×3×3 k-mesh, 6 steps) on 16 vCPUs, summing to 7.4 min.", "r²SCAN single point with band energies, 4 runs (88 atoms, 45 k-points, spin-polarised): from 2.9 min (bands at 39 k-points) to 8.9 min (bands at 57 k-points) on 16 vCPUs, summing to 28 min.", "Together these used 25 vCPU-hours."]}}